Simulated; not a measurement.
{"reaction": "Si2H6 + H2O → SiH3(OH) + SiH4", "what": "Exchange of SiH3 in disilane with H2O, in the gas", "ligands": {"SiH3": "silyl", "OH": "hydroxo"}, "about": "Each species is calculated as one uncharged molecule in vacuum, in its lowest form found, whatever its form in a real solid, liquid or vapour. Molecules are chosen to fill series, and some have never been made.", "series": ["Exchange of X in SiH3X with H2O, in the gas", "Exchange of SiH3 in SiH3(SiH3) with a co-reactant, in the gas"], "method": {"program": "The DFT code, in Gaussian basis sets, with all electrons and scalar relativity (X2C).", "structures": "Shapes, conformers and spins were searched with the learned potential OrbMol-v2. The lowest few of each spin were then relaxed in PBE0-D3(BJ), which also gave the harmonic vibrations. That used x2c-TZVPPall on C and H, and the energies' basis on other atoms.", "energies": "Single points on those structures, each with a search for lower electronic states, in x2c-TZVPPall (quadruple zeta from K on) with added diffuse functions, and with no counterpoise correction. Open shells are unrestricted, and so is a singlet where that lowers it. Each species has the spin that is lowest in ωB97M-V, which is the main method. ωB97M(2) is a double hybrid.", "CCSD(T)": "On restricted Hartree–Fock orbitals, in x2c-TZVPPall, plus MP2's change on going to x2c-QZVPPall with added diffuse functions. Hf to Hg instead have cc-pwCVTZ-PP and cc-pwCVQZ-PP, with core potentials. The valence is correlated, with any shells just under it, and the rest is frozen. It isn't extrapolated to a complete basis.", "thermal_terms": "An ideal gas at 1 bar, of rigid rotors with PBE0-D3(BJ)'s unscaled harmonic vibrations. The entropy of modes under about 100 cm⁻¹ is damped by Grimme's formula. Only one conformer counts, so entropies and free energies of floppy molecules are rough. All the methods share these terms, and the spin–orbit shift.", "charges_and_bond_orders": "Intrinsic charges and spin populations come from the DFT code's own form of intrinsic atomic orbitals, and bond orders are Wiberg–Mayer indices in similar orbitals.", "spin_orbit_coupling": "Only degenerate radicals' first-order lowering is counted, from their PBE0 orbitals, or for a free atom from the DFT code's built-in PBE atom."}, "check_against_measurements": "This reaction counts as unchecked, as the check had too few cases like it. On 30 measured exchange enthalpies (nearly all the mean, per ligand, of replacing all of a centre's halides, methyls or hydrides with HF or water), ωB97M-V is off by a mean of 5 kJ/mol (11%), and passes the marks that were set beforehand.", "check_of_the_search": "Of 139 random reactions that were searched again, with 2.5 times the effort and other random starts, 0 of 263 species and 2 of 32 saddles came out over 4 kJ/mol lower. The largest fall in a barrier was 41 kJ/mol (13%). The reaction enthalpies moved by a mean of 0.1 kJ/mol (0.04%). That leaves out 1 whose repeat hadn't ended.", "products_less_reactants": {"enthalpy_at_298_K_kJ_per_mol": {"ωB97M-V": -86.4, "PBE0-D3(BJ)": -65.4, "r²SCAN-D4": -78.2, "ωB97M(2)": -87.3, "CCSD(T)": -84.4}, "agreement": "The 5 values agree on its sign. They span 22 kJ/mol, or 25% of ωB97M-V's.", "its_parts_kJ_per_mol": {"ωB97M-V electronic energy": -81.6, "spin–orbit shift": 0.0, "PBE0-D3(BJ) zero-point energy": -2.2, "heating to 298 K": -2.5}, "PBE0-D3(BJ)_entropy_at_298_K_J_per_mol_K": 0, "ωB97M-V_Gibbs_energy_at_1_bar_kJ_per_mol": {"298 K": -86, "500 K": -86, "700 K": -85}, "D3(BJ)_dispersion's_part_of_PBE0's_value_kJ_per_mol": 2.9}, "barrier": {"path": "One step, in the reactant's spin, in which one molecule of the co-reactant binds to the centre, and passes a hydrogen to the leaving ligand's donor atom. No other mechanism was searched, and one may be faster. Any complex of the two reactants isn't calculated here. Where a Lewis acid meets a base such as NH3 or H2O, the barrier from their complex can be higher by 100 kJ/mol or more.", "search": "It's the lowest found in 16 tries with the learned potential OrbMol-v2, refined in PBE0-D3(BJ). It was followed downhill to both sides in PBE0-D3(BJ) too.", "check_against_measurements": "This kind of step is unchecked, as the check had no such case. A check on 9 measured activation energies (of β-hydride elimination from alkyls of B, Al and Ga, and of the decay of SiH4, Si2H6 and GeH4) missed its marks, as only 5 gave a saddle in PBE0. With ωB97M-V added for such saddles, 9 of the same cases give one, and ωB97M-V is off by a mean of 10 kJ/mol (6.3%), and most on Si2H6, whose saddle lies under its products. Its changes between like molecules are 83% off, and too few are clear for a verdict.", "from_the_separate_reactants_to_the_saddle_without_tunnelling": {"enthalpy_at_298_K_kJ_per_mol": {"ωB97M-V": 158.7, "PBE0-D3(BJ)": 153.0, "r²SCAN-D4": 149.3, "ωB97M(2)": 168.2, "CCSD(T)": 172.0}, "agreement": "The 5 values agree on its sign. They span 23 kJ/mol, or 14% of ωB97M-V's.", "its_parts_kJ_per_mol": {"ωB97M-V electronic energy": 165.1, "spin–orbit shift": 0.0, "PBE0-D3(BJ) zero-point energy": -1.2, "heating to 298 K": -5.2}, "PBE0-D3(BJ)_entropy_at_298_K_J_per_mol_K": -127, "ωB97M-V_Gibbs_energy_at_1_bar_kJ_per_mol": {"298 K": 197, "500 K": 223, "700 K": 249}, "D3(BJ)_dispersion's_part_of_PBE0's_value_kJ_per_mol": -6.2}, "saddle_in_PBE0-D3(BJ)": {"imaginary_wavenumber_cm⁻¹": 579, "breaking": [{"bond": "O–H", "length_Å": 1.06, "order": 0.55}, {"bond": "Si–Si", "length_Å": 2.769, "order": 0.46}], "forming": [{"bond": "Si–H", "length_Å": 2.1, "order": 0.24}, {"bond": "Si–O", "length_Å": 1.851, "order": 0.46}], "moving_hydrogen's_intrinsic_charge_e": 0.32, "centre's_intrinsic_charge_e": 0.66, "atoms_Å": "Si 0.000 0.000 0.000; H -0.254 0.516 -1.387; H 1.467 -0.229 0.001; H -0.479 1.052 0.917; Si 0.372 -1.640 2.200; H 1.478 -2.627 1.987; H 1.013 -0.466 2.870; H -0.522 -2.248 3.239; O -1.281 -1.302 -0.300; H -0.908 -1.819 0.546; H -1.282 -1.767 -1.151"}}, "rates": {"method": "Transition-state theory for this one path, with no tunnelling or recrossing, for a free precursor molecule in 100 Pa of the co-reactant. It's capped where the step or its reverse would outrun the collisions of hard spheres 5 Å across. Where the two bind by over about 90 kJ/mol, most of the precursor can be held as their complex, and reacts more slowly than this. It's the forward rate alone, in the high-pressure limit, so a small molecule at a reactor's pressure can be far slower, and a surface far faster. The rates aren't checked against measurements, and an error of 10 kJ/mol changes one 8-fold at 300 °C. The methods share their entropies, whose error can be tenfold too, and isn't in the spread.", "200 °C": {"log10_of_the_rate_per_s": {"ωB97M-V": -14.2, "PBE0-D3(BJ)": -13.6, "r²SCAN-D4": -13.2, "ωB97M(2)": -15.3, "CCSD(T)": -15.7}, "spread_across_methods_in_powers_of_ten": 2.5, "in_ωB97M-V": {"set_by": "the saddle", "ΔH_kJ_per_mol": 159, "log10_of_the_prefactor_of_exp(−ΔH/RT)_per_s": 3.3}}, "300 °C": {"log10_of_the_rate_per_s": {"ωB97M-V": -11.1, "PBE0-D3(BJ)": -10.6, "r²SCAN-D4": -10.2, "ωB97M(2)": -12.0, "CCSD(T)": -12.3}, "spread_across_methods_in_powers_of_ten": 2.1, "in_ωB97M-V": {"set_by": "the saddle", "ΔH_kJ_per_mol": 159, "log10_of_the_prefactor_of_exp(−ΔH/RT)_per_s": 3.4}}, "400 °C": {"log10_of_the_rate_per_s": {"ωB97M-V": -8.9, "PBE0-D3(BJ)": -8.5, "r²SCAN-D4": -8.2, "ωB97M(2)": -9.6, "CCSD(T)": -9.9}, "spread_across_methods_in_powers_of_ten": 1.8, "in_ωB97M-V": {"set_by": "the saddle", "ΔH_kJ_per_mol": 160, "log10_of_the_prefactor_of_exp(−ΔH/RT)_per_s": 3.5}}}, "species": [{"species": "Si2H6", "name": "disilane", "formula": "H6Si2", "spin": "singlet", "starts_relaxed": {"by the learned potential": 16, "by DFT, until clearly higher": 4}, "in_PBE0-D3(BJ)": {"bonds_to_the_centre": [{"ligand": "H", "count": 3, "distances_Å": {"Si–H": 1.487}, "bond_order": 0.97, "relaxed_force_constant_N_per_m": 280, "ligand's_intrinsic_charge_e": -0.1}, {"ligand": "SiH3", "count": 1, "distances_Å": {"Si–Si": 2.338}, "bond_order": 1.01, "relaxed_force_constant_N_per_m": 170, "ligand's_intrinsic_charge_e": 0.0}], "angles_degrees": {"H–Si–H": [109], "H–Si–Si": [110]}, "centre's_charge_e": {"intrinsic": 0.3}, "dipole_moment_D": 0.0, "highest_filled_level_eV": -8.38, "orbital_gap_eV": 8.18, "zero_point_energy_kJ_per_mol": 127.6, "entropy_at_298_K_J_per_mol_K": 274, "strongest_harmonic_infrared_bands_[cm⁻¹,km/mol]": [[362, 36], [834, 469], [945, 149], [2204, 104], [2224, 351]], "atoms_Å": "Si 0.000 0.000 0.000; H 0.661 -0.787 -1.074; H -1.338 0.432 -0.483; H -0.184 -0.876 1.187; Si 1.300 1.860 0.560; H 1.485 2.737 -0.627; H 2.638 1.428 1.043; H 0.639 2.648 1.634"}}, {"species": "H2O", "name": "water", "formula": "H2O", "smiles": "O", "spin": "singlet"}, {"species": "SiH3(OH)", "name": "hydroxysilane", "formula": "H4OSi", "spin": "singlet", "starts_relaxed": {"by the learned potential": 24, "by DFT, until clearly higher": 3}, "in_PBE0-D3(BJ)": {"bonds_to_the_centre": [{"ligand": "H", "count": 3, "distances_Å": {"Si–H": 1.479}, "bond_order": 0.94, "relaxed_force_constant_N_per_m": 291, "ligand's_intrinsic_charge_e": -0.13}, {"ligand": "OH", "count": 1, "distances_Å": {"Si–O": 1.649}, "bond_order": 0.8, "relaxed_force_constant_N_per_m": 463, "ligand's_intrinsic_charge_e": -0.46}], "angles_degrees": {"H–Si–H": [108, 110], "H–Si–O": [106, 112]}, "centre's_charge_e": {"intrinsic": 0.92, "Bader": 2.87}, "dipole_moment_D": 1.28, "highest_filled_level_eV": -8.76, "orbital_gap_eV": 8.26, "zero_point_energy_kJ_per_mol": 100.8, "entropy_at_298_K_J_per_mol_K": 258, "strongest_harmonic_infrared_bands_[cm⁻¹,km/mol]": [[196, 96], [846, 185], [986, 173], [2205, 253], [2254, 96]], "atoms_Å": "Si 0.000 0.000 0.000; H -0.034 -1.278 -0.745; H -1.348 0.300 0.552; H 0.952 -0.102 1.139; O 0.478 1.142 -1.089; H 0.560 2.045 -0.787"}}, {"species": "SiH4", "name": "silane", "formula": "H4Si", "smiles": "[SiH4]", "spin": "singlet"}], "run_times": ["search over shapes, conformers and spins, with the learned potential OrbMol-v2, 4 runs (3 to 8 atoms): 10 to 17 s each on 4 vCPUs (AMD EPYC).", "PBE0-D3(BJ) relaxations and vibrations, in the DFT code, 4 runs (3 to 8 atoms): 7 to 24 s each on 4 vCPUs (AMD EPYC).", "single points in four functionals, with PBE0's charges and bond orders, in the DFT code, 5 runs (3 to 11 atoms): 12 to 31 s each on 4 vCPUs (AMD EPYC).", "CCSD(T) in a triple-zeta basis, and MP2 in a quadruple-zeta one, in the DFT code, 2 runs (8 to 11 atoms): 8 to 13 s each on 8 vCPUs (AMD EPYC).", "CCSD(T) in a triple-zeta basis, and MP2 in a quadruple-zeta one, in the DFT code, 3 runs (3 to 6 atoms): 3 to 5 s each on 4 vCPUs (AMD EPYC).", "search for the saddle point, with the learned potential OrbMol-v2 (11 atoms): 92 s on 4 vCPUs (AMD EPYC).", "PBE0-D3(BJ) saddle search and vibrations, in the DFT code (11 atoms): 64 s on 4 vCPUs (AMD EPYC)."]}